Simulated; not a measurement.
{"formula": "MoNi5Zn4", "space_group": "P4/mmm", "property": "plasma frequency and Fermi velocity", "method": {"name": "r²SCAN", "program": "The DFT code and BoltzTraP2 26.3.1", "known_error": "In our tests on 28 metals, its plasma frequencies missed the measured ones by 13% in the median and were mostly too high, most of all in the magnets Fe and FeSn, at 1.7 and 2.6 times the measured."}, "notes": ["BoltzTraP2 interpolated the bands from 429 irreducible k-points. The sums over the Fermi surface are at 300 K, without spin–orbit coupling. The plasma frequency is Drude's, unscreened. All electrons are taken to have one mean free path λ, which isn't calculated. Correlations that make electrons heavier are left out."], "structure": {"cell": {"a": 2.656, "c": 16.759}, "sites": [["Mo", "1a", 0, 0, 0], ["Ni", "1d", 0.5, 0.5, 0.5], ["Ni", "2h", 0.5, 0.5, 0.1092], ["Ni", "2h", 0.5, 0.5, 0.305], ["Zn", "2g", 0, 0, 0.208], ["Zn", "2g", 0, 0, 0.4026]], "relaxed_in": "r²SCAN", "starting_structure": "a calculated one from the Alexandria database"}, "values": {"plasma_frequency_eV": 4.81, "rms_fermi_velocity_1e5_m_per_s": 4.92, "resistivity_times_mean_free_path_1e-16_ohm_m2": 11.5, "lowest_plasma_frequency_eV": 4.74, "highest_plasma_frequency_eV": 4.95, "resistivity_times_mean_free_path_along_best_axis_1e-16_ohm_m2": 10.9, "resistivity_times_mean_free_path_along_worst_axis_1e-16_ohm_m2": 11.9}, "ground_state": {"method": "r²SCAN", "program": "dft", "energy_above_hull_meV_per_atom": 11, "magnetic_order": "none"}, "notes_on_the_results": {"notes": ["The plasma frequency is 4.74 eV in the ab plane and 4.95 along c, with a root mean square of 4.81. On their own k-mesh, these sums have 0.43 states per eV and atom at the Fermi level.", "The resistivity times λ is 11.9 × 10⁻¹⁶ Ω m² in the ab plane and 10.9 along c, with a harmonic mean of 11.5."]}, "run_times": {"this_property": ["r²SCAN single point with band energies (10 atoms, 484 k-points, bands at 77 k-points): 20 s on 4 vCPUs (AMD EPYC).", "r²SCAN single point with band energies, 4 runs (10 atoms, 484 k-points): from 9 s (bands at 198 k-points) to 16 s (bands at 320 k-points) on 16 vCPUs (AMD EPYC), summing to 53 s.", "BoltzTraP2, band interpolation and Boltzmann transport, 3 runs (10 atoms, 13 bands): from 7 s (77 irreducible k-points) to 11 s (429 irreducible k-points) on 4 vCPUs (AMD EPYC), summing to 29 s.", "Together these used 17 vCPU-minutes."]}}